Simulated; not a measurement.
{"formula": "LaAl2", "space_group": "Imma", "property": "electric field gradients and quadrupole couplings", "method": {"name": "r²SCAN", "program": "dft", "known_error": "These runs use the DFT code's usual PAW data, as the ground state did."}, "notes": ["The gradients are for atoms at rest. Vzz is the tensor's principal value of largest size. A coupling is the size of eQVzz/h, for the isotope's tabulated quadrupole moment Q (Stone, IAEA, INDC(NDS)-0833, 2021).", "The gradients are those of the magnetic state, whose order, uneven filling of the orbitals or slight distortion can give a site a gradient or an asymmetry that the structure's symmetry forbids. Where it makes a site's atoms differ, the largest is given. An NQR line leaves out the hyperfine field of that order, which would split it."], "caution": "Some of these results are doubtful; see the notes after them.", "structure": {"cell": {"a": 4.562, "b": 7.586, "c": 8.348}, "sites": [["La", "4e", 0, 0.25, 0.0541], ["Al", "8h", 0, 0.0603, 0.664]], "relaxed_in": "r²SCAN", "starting_structure": "a calculated one from the Alexandria database"}, "values": {"sites": {"La": {"Vzz_1e21_V_per_m2": 2.15, "asymmetry": 0.24, "isotope": "139La", "quadrupole_coupling_size_MHz": 10.7, "highest_NQR_line_MHz": 2.28}, "Al": {"Vzz_1e21_V_per_m2": 1.42, "asymmetry": 0.03, "Vzz_axis": "at 70° to its shortest bond (to Al)", "isotope": "27Al", "quadrupole_coupling_size_MHz": 5.03, "highest_NQR_line_MHz": 1.51}}}, "ground_state": {"method": "r²SCAN", "program": "dft", "energy_above_hull_meV_per_atom": 56, "magnetic_order": "ferromagnetic"}, "notes_on_the_results": {"notes": ["Among the atoms of Al, Vzz lies along 2 different directions.", "By Löwdin's projections in the DFT code, Al's p orbital along the axis of Vzz holds 0.69 electrons, and the two across it 0.76 each on average. These counts move charge from anions to cations, so they compare only between sites with like neighbours, and to about 0.03 electron. In our tests an imbalance of under 0.2 electron followed the gradient poorly.", "At La, a coarser mesh of k-points may change the gradient by up to a quarter, or by 0.04 × 10²¹ V/m² where it is small.", "The remaining notes are on the crystal's structure and ground state.", "The crystal lies 56 meV per atom above another structure of this formula, one from the Materials Project in space group Fd-3m.", "DFT often gives a metal weak moments that the real one lacks, so this one's may not be real."]}, "run_times": {"this_property": ["r²SCAN single point with electric field gradients (6 atoms, 2,880 k-points, spin-polarised): 5.0 min on 4 vCPUs (Intel Xeon).", "r²SCAN single point with electric field gradients on a coarser k-mesh as a check (6 atoms, 1,440 k-points, spin-polarised): 71 s on 4 vCPUs (Intel Xeon).", "r²SCAN single point, 2 runs (6 atoms, 648 k-points, spin-polarised): 21 to 25 s each on 16 vCPUs (Intel Xeon).", "Together these used 37 vCPU-minutes."]}}